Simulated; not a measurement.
{"formula": "MnGaGe", "space_group": "P4/nmm", "property": "dilute substitutional solute", "of": {"solute": "Ta"}, "method": {"name": "r²SCAN supercell, relaxed in a fixed cell and corrected for its strain", "program": "dft", "known_error": "In pure non-magnetic metals, plain r²SCAN missed 22 measured heats of solution by 0.13 eV on average and up to 0.5, 32 changes of volume by 0.6 Å³ and up to 3.8, with transition metals' the worst, and 18 bindings with a vacancy by 0.07 eV and up to 0.2, and all three heats at saturation were 0.3 to 0.7 eV too high; no compound was checked; no magnet was checked in this functional."}, "notes": ["One atom of Ta took the place of one of Mn or Ga or Ge in an antiferromagnetic supercell of 48 atoms that repeats every 10.0 Å, and the atoms were relaxed in the fixed cell. Each of three unlike sites was calculated.", "The remaining notes are on the crystal's structure and ground state.", "r²SCAN can give a metal moments that are too large, or that the real one lacks, and can choose the wrong order.", "r²SCAN's large moments on Mn made several metals' volumes over 5% too large in our tests."], "values": {"replaces": "Mn", "heat_of_solution_from_its_element_eV": -0.56, "chemical_potential_of_the_replaced_atom_for_that_heat_from_its_element_eV": -0.4, "heat_of_solution_at_saturation_eV": 0.11, "change_of_volume_Å3_per_solute_atom": 5.4, "solute_moment_μB": 0.2}, "structure": {"origin_choice": 2, "cell": {"a": 4.055, "c": 5.904}, "sites": [["Mn", "2a", 0.75, 0.25, 0], ["Ga", "2c", 0.25, 0.25, 0.2995], ["Ge", "2c", 0.25, 0.25, 0.7227]], "relaxed_in": "r²SCAN", "starting_structure": "a calculated one from the Materials Project"}, "ground_state": {"method": "r²SCAN", "program": "dft", "energy_above_hull_meV_per_atom": 41, "magnetic_order": "antiferromagnetic"}, "notes_on_the_results": {"notes": ["Its heat of solution on Mn is −0.56 eV, counted from bcc Ta (space group Im-3m), so dissolving it gives off heat. By these energies the host lies above a mixture of other phases, and so can't grow in equilibrium. The conditions that those would set stand in for its growth, and of them the one that favours the solute most is taken, with a chemical potential, counted from the element at 0 K, of −0.40 eV for Mn, in equilibrium with solid MnGa from the Materials Project and solid MnGa₄ from the Materials Project. The heat would be 0.61 eV on Ga and 1.76 eV on Ge, in the growth that favours each. So those differences needn't be site preferences. The Ta prefers the site of Mn to that of Ga by 1.26 eV where the host is grown poorest in Mn or Ge, and the site of Mn to that of Ga by 1.09 eV where it is poorest in Ga. At saturation the heat on Mn is 0.11 eV, with chemical potentials, counted from the elements at 0 K, of −0.67 eV for Ta and −0.40 eV for Mn, in equilibrium with elemental Ge, solid MnGa from the Materials Project, solid MnGa₄ from the Materials Project and solid Ta₅Ge₃ from our own calculations. That heat depends on how stable solid Ta₅Ge₃ really is, for which only a predicted structure was used. The higher the heat at saturation, the less dissolves. The host lies 41 meV per atom above its competing phases of other formulas, and is taken as level with them for the chemical potentials, which is a convention: setting them by the host and some of those phases could move a heat by many times that much.", "With the Ta on Mn, relaxing moves the nearest atoms: 4 Ge by 0.07 Å outwards; 4 Ga by 0.06 Å outwards; 4 Mn by 0.02 Å inwards. The Ta stays on the site, and as nearest neighbours has 4 Ge at 2.68 Å, 4 Ga at 2.75 Å and 4 Mn at 2.85 Å. By the cell's stress and the host's bulk modulus, each atom of Ta would swell the crystal by 5.4 Å³, or 34% of a mean atom's volume. The Ta has a moment of 0.22 μB. A real solute's may fluctuate or be screened, which this calculation can't show, and its size and heat depend on it. The cell has a net moment of 3.25 μB, against the solute's.", "On Ga the Ta would change the volume by −0.9 Å³, has next to no moment, and has 4 Mn at 2.68 Å and 6 Ge at 2.68 to 3.02 Å. On Ge it would change the volume by −2.5 Å³, has next to no moment, and has 4 Mn at 2.60 Å and 6 Ga at 2.70 to 2.96 Å.", "No site between the atoms was calculated. Each cell was relaxed again after the Ta had been pushed 0.3 Å off its place, so that no symmetry could hold it. That gained no more than 0.02 eV. A lower form may still have been missed. Zero-point motion and the entropy of vibrations are left out."]}, "run_times": {"this_property": ["Choice of a supercell: 3 s on 16 vCPUs (AMD EPYC).", "r²SCAN single point (6 atoms, 1,536 k-points, spin-polarised): 45 s on 4 vCPUs (AMD EPYC).", "r²SCAN single point, 2 runs (6 atoms, 1,536 k-points, spin-polarised): 36 to 40 s each on 4 vCPUs (AMD EPYC).", "r²SCAN single point, 9 runs (48 atoms, spin-polarised): from 31 s (3×3×3 k-mesh) to 3.5 min (192 k-points) on 16 vCPUs (AMD EPYC), summing to 14 min.", "r²SCAN relaxation in a fixed cell, 9 runs (48 atoms, 3×3×3 k-mesh, spin-polarised): from 44 s (4 steps) to 2.7 min (6 steps) on 16 vCPUs (AMD EPYC), summing to 15 min.", "Together these used 7.7 vCPU-hours.", "Its runs, timed or not, include those on the perfect crystal, but not any shared ones behind its elements' energies and its competing phases."]}}